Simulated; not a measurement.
{"formula": "MoTe2", "space_group": "R3m", "property": "band gap under pressure", "method": {"name": "r²SCAN+rVV10, from cells of slightly less and more volume with the shape and atoms relaxed, at 0 K", "program": "dft", "known_error": "In our tests of r²SCAN on nine mostly stiff crystals without moments, the gap's dE/d ln V was on average 1.0 eV from the measured one and its dE/dP 7 meV per GPa, though a soft crystal's error per GPa can be many times that."}, "notes": ["Its molecules, chains or layers are only weakly bound to one another, so the modulus, and any slope per GPa, is rough.", "The slopes leave out spin–orbit coupling, which can change them.", "The remaining notes are on the crystal's structure and ground state.", "Without spin–orbit coupling, a narrow gap in r²SCAN+rVV10 of a compound of Sb, Te, Hg or Tl can be too wide as well as too narrow."], "caution": "Some of these results are doubtful; see the notes after them.", "structure": {"cell": {"a": 3.546, "c": 21.337}, "sites": [["Mo", "3a", 0, 0, 0], ["Te", "3a", 0, 0, 0.2494], ["Te", "3a", 0, 0, 0.4174]], "relaxed_in": "r²SCAN+rVV10", "starting_structure": "a calculated one from the Alexandria database"}, "values": {"gap_slope_with_pressure_meV_per_GPa": -104, "gap_slope_with_log_volume_eV": 3.3, "least_direct_gap_slope_with_log_volume_eV": -0.8, "hydrostatic_bulk_modulus_GPa": 31.8}, "measured": ["Measured on MoTe2 (P63/mmc): bulk modulus 39.41 GPa (powder, synchrotron X-ray diffraction in a diamond anvil cell).", "Measured on MoTe2 (P63/mmc): bulk modulus 39.4 GPa (by x-ray diffraction under pressure, on a powder)."], "ground_state": {"method": "r²SCAN+rVV10", "program": "dft", "energy_above_hull_meV_per_atom": 0, "band_gap_eV": 0.91, "band_gap_with_spin_orbit_eV": 0.89, "magnetic_order": "none"}, "notes_on_the_results": {"notes": ["With 2% less and more volume (steps of 0.02 in ln V), and the shape and atoms relaxed, the pressure changes by +0.71 and −0.56 GPa, which is a bulk modulus of 31.8 GPa. Each 1% of volume changes a by 0.13% and c by 0.75%.", "The r²SCAN+rVV10 gap changes by −69 meV when squeezed and by +63 meV when stretched, so dE/d ln V is 3.30 eV and dE/dP is −103.8 meV per GPa.", "The least direct gap changes by +15 meV when squeezed and by −17 meV when stretched, so its dE/d ln V is −0.80 eV and its dE/dP is 25.3 meV per GPa.", "A slope of under 1 eV in the volume is within the method's error, so even its sign is unsure."]}, "run_times": {"this_property": ["r²SCAN+rVV10 relaxation in a fixed cell, 5 runs (3 atoms, 578 k-points): from 11 s (1 step) to 39 s (4 steps) on 4 vCPUs (AMD EPYC), summing to 1.9 min.", "r²SCAN+rVV10 single point with band energies, 3 runs (3 atoms, bands at 38 k-points): from 6 s (196 k-points) to 12 s (338 k-points) on 4 vCPUs (AMD EPYC), summing to 26 s.", "Together these used 9.1 vCPU-minutes."]}}